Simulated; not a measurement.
{"film": "amorphous In–Zn oxide (In:Zn = 1:2)", "defect": "an oxygen vacancy", "method": "Plane-wave PAW DFT in VASP 6.6.1, with the potentials In_d, Ga_d_GW, Zn, O and H, at 450 eV, in a periodic amorphous cell of about 72 metal atoms, made self-consistent at the one k-point (¼, ¼, ¼). Each run begins with a rough one in PBEsol, which in a charged cell gives a BRMIX warning, as it starts from neutral atoms. Every run is a single point at a structure that r²SCAN relaxed in our DFT code, in a cell that a learned potential had quenched. A defect's structure is a minimum from a search about one site. It needn't be the lowest there, nor its charge the stable one. The cell has one defect for about 100 O, and a uniform background cancels any charge. Its O are matched to the perfect film's by the least movement, which also names any vacant site, and a distance from the defect is from the nearest of that site and its H. r²SCAN and LAK are meta-GGAs, and HSE06 is a screened hybrid. A quadrupole coupling, as NMR sees it, is C_Q = eQV_zz/h, where V_zz is the largest principal value in size of the electric field gradient at the nucleus, with the atoms at rest and no spin. η is that tensor's asymmetry, from 0 to 1, and near 1 the sign of C_Q means little. Q is 2.85783 for ²H, −25.58 for ¹⁷O, 772 for ¹¹⁵In, 107 for ⁷¹Ga and 122 for ⁶⁷Zn, in mb (Pyykkö, Mol. Phys. 116, 1328, 2018), the last good to 8%. The cores are frozen, so their polarisation is left out. The atoms described are any H, any hydroxyl's O, the nearest metal to any H on metal and, where electrons are trapped, the nearby metal or pair of metals whose spheres gain most s electrons in r²SCAN. Beside an H, those must also match the metals that hold the electrons in our DFT code. If that leaves no O or no metal, the most changed one is added, which is that within 4 Å whose 1s level the defect moves most, up or down. In, Ga and Zn count as bonded to O within 2.65, 2.35 and 2.5 Å, and to H within 2.45, 2.2 and 2.25, and H to O within 1.3.", "film's_making": "The film is modelled by 7 cubic, periodic and stoichiometric cells of 156 atoms, with no surface and no hydrogen of their own. A learned potential cooled each from a melt, at 10 K/ps from 1,900 to 700 K, at no pressure. 1 more of this film's cells was dropped for beginning to crystallise. r²SCAN relaxed the cells to zero pressure, though a cube keeps a shear stress of about 1 GPa, and aged them: it put a vacancy (neutral, and +2) or a proton at each O, or a hydride beside each metal atom, relaxed, undid that and relaxed again, and kept any form that was over 0.04 eV lower with no O–O or metal–metal bond. A wider search can still find lower ones. A sputtered or ALD film isn't made so, and its structure may differ.", "known_errors": "Against PySCF's r²SCAN with all electrons in 11 small molecules, the gradients at In, Ga and Zn were on average 10 to 12% too small with the usual potentials, and 2 to 4% with semicore ones, which free the next s and p shells. With either they were about 4% too small at O, and 3% too large at H. In four cells of amorphous InGaZnO₄, semicore potentials raised In's by 10%, Ga's by 9% and Zn's by 4%. No value here is corrected for that. In five defects' cells with the usual potentials, a cutoff of 600 eV or four k-points moved an element's in r²SCAN by under 1% on average. No larger cell was tried, and no second code has repeated a film.", "lab_check": "Against seven measured couplings of Zn, Ga and O in crystalline oxides and hydroxides, r²SCAN's median miss was 20%, which misses our bar of 15%, LAK's 20% and HSE06's 18%. r²SCAN's were 20 to 26% too small at three Ga, 43% at the one Zn, and up to 17% too large at three O. With semicore potentials, which we tried afterwards, its median miss was 18%. We found none at In or H, or in a film.", "series": "Quadrupole couplings: oxygen vacancies in amorphous In–Zn oxide (In:Zn = 1:2)", "cell": {"name": "cell 6, site 117", "atoms_with_no_defect": "In24 Zn48 O84", "side_Å": 12.61, "film's_density_g/cm³": 6.17}, "charge": "0", "metals_about_the_vacant_site_in_the_perfect_film": "In2Zn2", "atoms_within_4_Å_of_the_defect_or_described_below,_by_their_numbers_in_this_cell,_xyz_in_Å": "the vacant site: 0.00 0.00 0.00; In 17: 0.48 0.62 1.33; Zn 53: -1.88 0.29 0.19; Zn 64: 0.53 1.62 -1.69; In 15: 0.54 -2.44 0.10; O 73: 1.51 -1.44 1.85; O 152: 0.12 -1.98 -2.03; Zn 66: -1.38 -0.86 -2.43; O 98: -2.58 -1.21 -0.86; O 84: 2.29 1.65 1.01; O 116: 2.22 0.86 -1.94; O 89: -0.83 0.97 -2.84; O 110: -1.04 -2.57 1.54; O 72: -2.47 2.02 -0.60; O 88: -0.17 2.76 1.81; O 82: -2.73 -0.41 1.88; O 104: 0.14 3.28 -0.88; O 153: 0.01 0.50 3.48; In 18: 2.27 -1.18 -2.44; O 93: 2.49 -2.45 -0.80; In 13: -1.39 -1.08 3.36; Zn 56: 1.46 3.47 0.62; In 16: -1.55 3.58 0.51", "about_this_form": ["In r²SCAN this form's highest filled level lies 0.3 to 0.7 eV under the conduction edge. ", "The film doesn't go back once this defect is undone, so its changes include a lasting rearrangement.", "Zn 64 gains under 0.2 e of Bader charge in our DFT code's r²SCAN, or a tenth of the two trapped electrons, so it isn't counted as sharing them."], "nuclei": [{"nucleus": "¹⁷O of atom 89", "is": "the most changed O within 4 Å", "neighbours_(and_how_many_O_each_metal_has)": "Zn at 1.89 Å (3 O), Zn at 1.96 Å (4 O), Zn at 2.00 Å (4 O), Zn at 2.05 Å (4 O)", "from_the_defect_Å": 3.11, "in_the_perfect_film": "Zn at 1.93 Å (4 O), Zn at 1.94 Å (4 O), Zn at 1.99 Å (4 O), Zn at 2.00 Å (4 O)", "moved_from_there_Å": 0.14, "in_the_perfect_film_in_r²SCAN": {"C_Q_MHz": 2.44, "η": 0.53}, "C_Q_MHz": {"r²SCAN": 2.31, "LAK": 2.14, "HSE06": 2.44}, "η": {"r²SCAN": 0.38, "LAK": 0.44, "HSE06": 0.35}}, {"nucleus": "¹¹⁵In of atom 17", "is": "a metal with a share of the trapped electrons", "neighbours": "O at 2.11, 2.21, 2.29 and 2.35 Å; nearest metal Zn at 2.64 Å", "from_the_defect_Å": 1.54, "in_the_perfect_film": "O at 2.11, 2.17, 2.18, 2.20, 2.21 and 2.29 Å; nearest metal Zn at 3.11 Å", "moved_from_there_Å": 0.64, "s_electrons_gained_in_r²SCAN": 0.17, "in_the_perfect_film_in_r²SCAN": {"C_Q_MHz": -135, "η": 0.41}, "C_Q_MHz": {"r²SCAN": -250, "LAK": -270, "HSE06": -271}, "η": {"r²SCAN": 0.34, "LAK": 0.32, "HSE06": 0.33}}, {"nucleus": "⁶⁷Zn of atom 64", "is": "a metal that gains s electrons but holds little of the trapped ones", "neighbours": "O at 1.87, 1.89 and 1.89 Å; nearest metal Zn at 2.91 Å", "from_the_defect_Å": 2.4, "in_the_perfect_film": "O at 1.93, 1.96, 1.98 and 2.00 Å; nearest metal Zn at 2.94 Å", "moved_from_there_Å": 0.42, "s_electrons_gained_in_r²SCAN": 0.06, "in_the_perfect_film_in_r²SCAN": {"C_Q_MHz": -4.8, "η": 0.23}, "C_Q_MHz": {"r²SCAN": 51.4, "LAK": 52.1, "HSE06": 51.8}, "η": {"r²SCAN": 0.16, "LAK": 0.15, "HSE06": 0.17}}], "other_atoms_within_4_Å": {"columns": "the atom (and its neighbours), its distance from the defect in Å, C_Q in MHz in the perfect film in r²SCAN, the same here in r²SCAN, LAK and HSE06, and η here in r²SCAN", "rows": ["Zn 53 (3 O, was 4 O) 1.91 -10.2 14.4 14.3 14.4 0.52", "In 15 (5 O, was 6 O) 2.50 -148 236 232 249 0.80", "O 73 (In4) 2.78 2.08 1.98 1.84 2.13 0.59", "O 152 (In2Zn2) 2.84 -2.13 -2.40 -2.29 -2.50 0.31", "Zn 66 (4 O) 2.92 21.6 20.8 21.2 21.0 0.47", "O 98 (In2Zn2) 2.98 2.74 3.28 3.02 3.51 0.62", "O 84 (In2Zn2) 3.00 -2.76 -2.48 -2.31 -2.65 0.08", "O 116 (In2Zn, was In2Zn2) 3.07 1.82 3.69 3.34 3.96 0.34", "O 110 (In3Zn) 3.17 -2.79 -3.62 -3.42 -3.80 0.49", "O 72 (InZn3) 3.25 3.52 3.05 2.97 3.14 0.17", "O 88 (In2Zn2) 3.30 2.75 1.94 1.81 2.12 0.47", "O 82 (In2Zn2) 3.35 -2.10 -1.68 -1.60 -1.77 0.34", "O 104 (InZn3) 3.40 -2.21 -2.61 -2.51 -2.67 0.91", "O 153 (In3Zn) 3.52 -2.77 -2.73 -2.55 -2.90 0.60", "In 18 (5 O) 3.53 -190 139 137 145 0.78", "O 93 (In3) 3.59 4.61 4.62 4.27 4.90 0.32", "In 13 (5 O) 3.79 -193 -220 -220 -231 0.80", "Zn 56 (5 O) 3.82 12.3 8.4 8.6 8.5 0.88", "In 16 (5 O) 3.93 98 103 102 107 0.45"]}, "run_times": ["r²SCAN ground state, with core levels and field gradients, in VASP, 2 runs (155 to 156 atoms): 397 to 556 s each on 16 vCPUs (AMD EPYC).", "LAK ground state, with core levels and field gradients, in VASP (155 atoms): 392 s on 16 vCPUs (AMD EPYC).", "HSE06 ground state, with core levels and field gradients, in VASP (155 atoms): 2,381 s on 16 vCPUs (Intel Xeon)."]}